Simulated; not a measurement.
{"formula": "Ir4Ge3Si", "space_group": "Pm", "property": "surface energy and work function", "of": {"face": "(1 0 0)", "terminations": ["Ge, with 2 Ir at 1.09 Å and Ge at 2.12 Å beneath it as cut", "Ge, with 2 Ir at 1.07 Å and Si at 2.09 Å beneath it as cut"]}, "method": {"name": "r²SCAN on a slab", "program": "dft", "known_error": "In our r²SCAN tests, work functions were 0.2 eV too low on average and up to 0.7 (37 faces of 16 crystals), and five elements' mean surface energies within 21% of measurement; compounds' are untested."}, "notes": ["The surface stress is rough: in our test on one face of a metal, it went from 0.8 to 1.9 N/m with the mesh and the thickness.", "The cut breaks 27.3 Ir–Ge (2.48 to 2.62 Å) and 9.1 Ir–Ir (2.87 to 2.88 Å) bonds per nm², for the two new faces together.", "The slab's two sides differ, so its energy and stress are their means, and any pair of numbers is in the order of the terminations.", "The slab is bare and stoichiometric. A learned potential (PET-OMat) chose its cut and starting positions, from which r²SCAN relaxed it, with its middle held. A reconstruction may have been missed, and no other thickness was tried.", "The values leave out spin–orbit coupling."], "values": {"mean_surface_energy_J_per_m2": 2.19, "work_function_eV": [4.88, 4.78], "mean_tensile_surface_stress_averaged_over_directions_N_per_m": 2.5, "outer_atoms_move_out_from_slab_middle_A": [{"Ge": -0.2}, {"Ge": -0.12}]}, "structure": {"cell": {"a": 5.56, "b": 3.517, "c": 6.252, "beta": 89.94}, "sites": [["Ir", "1a", 0, 0, 0], ["Ir", "1a", 0.4898, 0, 0.9203], ["Ir", "1b", -0.0016, 0.5, 0.4274], ["Ir", "1b", 0.4931, 0.5, 0.5178], ["Ge", "1a", 0.3052, 0, 0.2936], ["Ge", "1a", 0.8066, 0, 0.6409], ["Ge", "1b", 0.6874, 0.5, 0.1403], ["Si", "1b", 0.1832, 0.5, 0.7917]], "relaxed_in": "r²SCAN", "starting_structure": "a calculated one from the Open Quantum Materials Database", "slab": {"atoms": 24, "thickness_A": 16.7, "surface_cell": {"a": 3.52, "b": 6.25, "gamma": 90.0}}}, "ground_state": {"method": "r²SCAN", "program": "dft", "energy_above_hull_meV_per_atom": 29, "magnetic_order": "none"}, "notes_on_the_results": {"notes": ["Another cut of this face gives 2.07 J/m², as the mean of its two sides."]}, "run_times": {"this_property": ["The learned potential PET-OMat, first guess at the structure, which DFT may not use (8 atoms): 8 s on 4 vCPUs (AMD EPYC).", "The learned potential PET-OMat, screening and relaxations of candidate slabs, 4 runs (at most 112 atoms): from 46 s (1 face) to 3.1 min (13 faces) on 16 vCPUs, summing to 6.2 min.", "r²SCAN relaxation in a fixed cell, 4 runs (cell with vacuum): from 49 s (24 atoms, 77 k-points, 5 steps) to 3.2 min (48 atoms, 36 k-points, 7 steps) on 16 vCPUs (Intel Xeon), summing to 6.8 min.", "r²SCAN single point, 8 runs: from 30 s (8 atoms, 1,728 k-points) to 2.5 min (24 atoms, 160 k-points, cell with vacuum) on 16 vCPUs (Intel Xeon), summing to 11 min.", "Together these used 6.4 vCPU-hours.", "These runs were for 4 cuts of its faces together."]}}